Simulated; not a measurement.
{"formula": "Ra2InNbO6", "space_group": "Fm-3m", "property": "electric field gradients and quadrupole couplings", "method": {"name": "r²SCAN", "program": "dft", "known_error": "In our tests on 74 crystals, 83 quadrupole couplings of various elements lay typically 10% from the measured ones, and within 25% four times in five, though small ones can be far off."}, "notes": ["The gradients are for atoms at rest. Vzz is the tensor's principal value of largest size. A coupling is the size of eQVzz/h, for the isotope's tabulated quadrupole moment Q (Stone, IAEA, INDC(NDS)-0833, 2021).", "Spin–orbit coupling is left out, which can move the gradients at and beside In. In our tests it moved some heavy elements' by next to nothing, and Bi's in Bi₂Se₃ by over half.", "The remaining notes are on the crystal's structure and ground state.", "Nearly all the compounds of Ra from which the hull is built are copies of like elements' compounds, so a missing competing phase is likelier than usual.", "In a wide-gap oxide of Ti, V, Nb, Ta, Mo or W, the gap in r²SCAN is typically 0 to 15% below the measured edge of absorption, by our tests."], "values": {"sites": {"Ra": {"Vzz_1e21_V_per_m2": 0.0}, "In": {"Vzz_1e21_V_per_m2": 0.0}, "Nb": {"Vzz_1e21_V_per_m2": 0.0}, "O": {"Vzz_1e21_V_per_m2": 4.3, "asymmetry": 0.0, "Vzz_axis": "along ⟨100⟩ (along its bonds to In and Nb)", "isotope": "17O", "quadrupole_coupling_size_MHz": 2.66, "highest_NQR_line_MHz": 0.799}}}, "structure": {"cell": {"a": 8.398}, "sites": [["Ra", "8c", 0.25, 0.25, 0.25], ["In", "4a", 0, 0, 0], ["Nb", "4b", 0.5, 0.5, 0.5], ["O", "24e", 0.2613, 0, 0]], "relaxed_in": "r²SCAN", "starting_structure": "a guess, made by putting other elements into another crystal's structure, with its cell estimated from like compounds, by learned potentials and a fit to DFT's volumes"}, "ground_state": {"method": "r²SCAN", "program": "dft", "energy_above_hull_meV_per_atom": 0, "magnetic_order": "none"}, "notes_on_the_results": {"notes": ["Among the atoms of O, Vzz lies along 3 different directions.", "By Löwdin's projections, O's p orbital along the axis of Vzz holds 1.59 electrons, and the two across it 1.69 each on average. These counts move charge from anions to cations, so they compare only between sites with like neighbours, and to about 0.03 electron. In our tests an imbalance of under 0.2 electron followed the gradient poorly."]}, "run_times": {"this_property": ["r²SCAN single point with electric field gradients (10 atoms, 7×7×7 k-mesh): 8 s on 4 vCPUs (Intel Xeon).", "r²SCAN single point (10 atoms, 7×7×7 k-mesh): 11 s on 4 vCPUs (Intel Xeon).", "Together these used 76 vCPU-seconds."]}}